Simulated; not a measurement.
{"formula": "V2S3", "space_group": "P-1", "property": "altermagnetism and spin splitting", "method": {"name": "r²SCAN", "program": "dft", "known_error": "Its classing of a given order agreed with a second analysis for all 137 antiferromagnets in our tests, so it is as sure as the calculated order and structure."}, "notes": ["These values belong to the calculated collinear order, which may well not be the real one, and another order would have others.", "In the calculated order, spins are parallel out to 3.25 Å, and opposed in all of the V3–V3 pairs at 3.29 Å and in none at 3.38 Å. An element's sites are numbered as they come in the structure. The real crystal's pattern can be another.", "The remaining notes are on the crystal's structure and ground state.", "Without a U, r²SCAN can turn an insulating sulfide or selenide with moments into a metal, as r²SCAN did GaV₄S₈ in our tests, though most such metals had no gap in HSE06 either.", "r²SCAN can give a metal moments that are too large, or that the real one lacks, and can choose the wrong order.", "r²SCAN's large moments on V made several metals' volumes over 5% too large in our tests."], "structure": {"cell": {"a": 5.798, "b": 5.912, "c": 6.598, "alpha": 64.79, "beta": 64.59, "gamma": 61.47}, "sites": [["V", "1a", 0, 0, 0], ["V", "1h", 0.5, 0.5, 0.5], ["V", "2i", 0.1763, 0.1893, 0.4833], ["S", "2i", 0.0875, 0.4107, 0.7523], ["S", "2i", 0.2372, 0.9107, 0.2653], ["S", "2i", 0.4064, 0.7589, 0.7469]], "relaxed_in": "r²SCAN", "starting_structure": "a calculated one from the Alexandria database"}, "values": {"is_altermagnet": false, "largest_spin_moment_within_a_sphere_μB": 1.74}, "ground_state": {"method": "r²SCAN", "program": "dft", "energy_above_hull_meV_per_atom": 19, "magnetic_order": "antiferromagnetic"}, "notes_on_the_results": {"notes": ["It isn't an altermagnet, since a translation takes one spin's atoms to the other's, which makes the two spins' bands the same at every k-point. None of the orders that were searched is one.", "The remaining notes are on the crystal's structure and ground state.", "The crystal's relaxation began in space group P1 with 10 atoms in the primitive cell, and ended within 0.03 Å of the higher symmetry of space group P-1."]}}